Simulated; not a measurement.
{"formula": "La3AlO6", "space_group": "Cmc2_1", "property": "point defect", "of": {"defect": "Zr on La's site", "site": ["La", "8b", 0.1929, 0.3924, 0.0357]}, "method": {"name": "DD-RSH-CAM supercell at one k-point, with the atoms held where r²SCAN left them after a search in PBEsol, and corrected for its size", "program": "VASP 6.6.1, with our DFT code for the band gap and the permittivities, and pydefect 0.10.1 for the correction", "known_error": "Seventeen donors' levels were 0.19 eV from measured ones on average, but the six deeper than 0.1 eV were 0.4 off and the worst 1.7."}, "notes": ["VASP then ran DD-RSH-CAM on three of the defect's structures and on the perfect cell, with the atoms held. Those are the states that were stable in r²SCAN or might become so, with any other spin that lay lowest in PBEsol but that neither of the two could hold, and the hybrid hasn't tested any other charge. The valence-band top is the perfect cell's highest level, moved by r²SCAN's step from its k-point to the true top, and the gap of 7.2 eV is DD-RSH-CAM's by our DFT code. DD-RSH-CAM's share of exact exchange falls from 100% at short range to 26% at long range, which is the inverse of the crystal's electronic permittivity, and is half way between at 0.3 Å.", "Where Zr has a partly filled d or f shell, its levels are less sure, since its structures and spins come from semilocal functionals, and a hybrid too can misplace such a shell. Much of the conduction-band bottom lies on La, whose 4f levels r²SCAN misplaces, so the defect's levels are less sure than usual.", "Each charge's spin was chosen at a k-point that splits degenerate levels, and in PBEsol unless another came close there, so a higher one may be the true one. Only the nearest neighbours are listed, so longer bonds may be left out.", "In our tests on nine oxides of Zn, Cd or main-group metals, DD-RSH-CAM's gap was always wider than the measured one, by 0.7 eV on average. So this gap may be too wide, and levels may lie nearer one edge or both than is given.", "The remaining notes are on the crystal's structure and ground state.", "The gap in r²SCAN is typically 20 to 30% too narrow, by our tests."], "structure": {"cell": {"a": 9.367, "b": 11.782, "c": 5.637}, "sites": [["La", "4a", 0, 0.1062, 0], ["La", "8b", 0.1929, 0.3924, 0.0357], ["Al", "4a", 0, 0.307, 0.5763], ["O", "4a", 0, 0.2875, 0.2642], ["O", "4a", 0, 0.4487, 0.6876], ["O", "8b", 0.147, 0.2418, 0.726], ["O", "8b", 0.159, 0.0107, 0.2715]], "relaxed_in": "r²SCAN", "starting_structure": "a calculated one from the Materials Project"}, "values": {"host_band_gap_eV": 7.16, "stable_charges": [1, -1], "further_charges_may_be_stable": true, "transition_levels": [{"charges": "+1/-1", "above_valence_band_eV": 5.94, "below_conduction_band_eV": 1.22}]}, "ground_state": {"method": "r²SCAN", "program": "our DFT code", "energy_above_hull_meV_per_atom": 23, "magnetic_order": "none"}, "notes_on_the_results": {"notes": ["Charges from +1 to −1 were calculated, in a supercell of 80 atoms whose images lie 10.9 Å apart. There, at one mean-value k-point, away from Γ, VASP relaxed 14 defect structures with PBEsol, and then, with r²SCAN, the best at each charge that the defect held. A relaxation stops, often at its first step in the second functional, once it is predicted to gain under 4 meV more in the first or 8 meV in the second, and that gain is counted. One that runs out of steps may have up to 50 meV left. The size correction (after Kumagai and Oba) uses a static permittivity of 16.1 to 18.8 by axis. Of two sites it is on the one that is lowest at a charge of +1, by 0.19 eV in PBEsol. Its other charges were started only there, and on another site its levels may differ.", "As the Fermi level rises through the gap, the defect's charge goes from +1 to −1. (+1/−1) lies 5.94 eV above the valence-band top and 1.22 eV below the conduction-band bottom. It takes more than one electron at once, but there the charge 0 lies 0.06 eV higher, so near that a negative U isn't shown.", "Counting from the valence-band top, the study from r²SCAN's energies, in HSE06's gap of 5.8 eV, has (+1/0) at 4.95 eV; (0/−1) at 4.96 eV. That puts (+1/0) 0.85 eV and (0/−1) 0.84 eV below HSE06's conduction-band bottom.", "At a charge of +1, it has 6 O at 2.06 to 2.39 Å, where La had 7 O at 2.33 to 2.75 Å (of which 1 O is now 3.34 Å away), and lies 0.3 Å off the site. At a charge of −1, it has 4 O at 2.04 to 2.15 Å, where La had 7 O at 2.33 to 2.75 Å (of which 3 O are now 3.47 to 3.84 Å away), and lies 0.8 Å off the site, and one O atom has moved 0.7 Å away from the defect's site."]}, "run_times": {"this_property": ["Our DFT code, r²SCAN DFPT permittivity and Born charges with their ground state (20 atoms, 32 k-points, further k-points of its own for the field's response): 16 s on 16 vCPUs (AMD EPYC).", "Our DFT code, RPA@r²SCAN dielectric matrix at one q-point with its ground state (20 atoms, 2 k-points, 1,298 empty bands, 150 eV screening cutoff): 35 s on 16 vCPUs (AMD EPYC).", "Our DFT code, DD-RSH-CAM single point (20 atoms, 16 k-points): 66 s on 16 vCPUs (AMD EPYC).", "Our DFT code, r²SCAN single point (20 atoms, 32 k-points): 15 s on 4 vCPUs (AMD EPYC).", "Our DFT code, HSE06 single point (20 atoms, 16 k-points): 80 s on 16 vCPUs (AMD EPYC).", "Our DFT code, r²SCAN single point with band energies (20 atoms, 54 k-points, bands at 4 k-points): 22 s on 4 vCPUs (AMD EPYC).", "Our DFT code, r²SCAN DFPT Γ-point phonons, permittivity and Born charges with their ground state (20 atoms, 32 k-points, further k-points of its own for the field's response): 48 s on 16 vCPUs (AMD EPYC).", "pydefect, finite-size charge corrections, 16 runs: 2 to 3 s each on 4 vCPUs (AMD EPYC), summing to 37 s.", "Its runs, timed or not, include those on the perfect crystal, and the semilocal search for the defect's structures."]}}